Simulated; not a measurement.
{"formula": "Ra2CaPoO6", "space_group": "Fm-3m", "property": "spin–orbit splittings at the band edges", "method": {"name": "r²SCAN with spin–orbit coupling", "program": "dft", "known_error": "In our tests on 11 semiconductors with no atom heavier than tellurium, r²SCAN's split-off energies were typically 5% under the measured ones (in Carrier and Wei, arXiv:cond-mat/0403409), while its gaps are usually too narrow, and its spin splittings have had only one test against measurement (Sakano et al., arXiv:1205.3005)."}, "notes": ["The bands, and so the gap, were made self-consistent with spin–orbit coupling, with no atom moved.", "The crystal has an inversion, which with time reversal keeps every level twofold, so no band's spins are split.", "The remaining notes are on the crystal's structure and ground state.", "Nearly all the compounds of Po and Ra from which the hull is built are copies of like elements' compounds, so a missing competing phase is likelier than usual."], "caution": "Some of these results are doubtful; see the notes after them.", "values": {"r²SCAN_gap_without_the_coupling_eV": 2.09, "r²SCAN_gap_with_the_coupling_eV": 2.13, "valence_top_at": "Γ", "conduction_bottom_at": "Γ", "valence_spin_splitting_meV": 0, "valence_spin_splitting_coefficient_α_eV_Å": 0, "conduction_spin_splitting_meV": 0, "conduction_spin_splitting_coefficient_α_eV_Å": 0}, "structure": {"cell": {"a": 8.681}, "sites": [["Ra", "8c", 0.25, 0.25, 0.25], ["Ca", "4a", 0, 0, 0], ["Po", "4b", 0.5, 0.5, 0.5], ["O", "24e", 0.2644, 0, 0]], "relaxed_in": "r²SCAN", "starting_structure": "a guess, made by putting other elements into another crystal's structure, with its cell estimated from like compounds, by learned potentials and a fit to DFT's volumes"}, "ground_state": {"method": "r²SCAN", "program": "dft", "energy_above_hull_meV_per_atom": 0, "magnetic_order": "none"}, "notes_on_the_results": {"notes": ["Without the coupling, the valence edge at Γ is a threefold level. With it, the second pair of levels there lies under 1 meV lower than the first, and the third 18 meV lower. The closest fit to one threefold level has a split-off energy of 18 meV. That doesn't count as a value, since without the coupling another level lies 460 meV lower, and the coupling here may be strong enough to mingle the two.", "Without the coupling, the conduction edge isn't a threefold level that lies clear of the other bands, so it gets no split-off energy.", "The remaining notes are on the crystal's structure and ground state.", "Spin–orbit coupling narrows the gap in r²SCAN little, if at all. In our tests on such compounds of Pb, Bi or Po, that gap was typically 20 to 30% narrower than HSE06's, which may itself be too wide."]}, "run_times": {"this_property": ["r²SCAN+SOC single point with band energies (10 atoms, 4×4×4 k-mesh, with a search for the band edges over many further k-points): 35 s on 16 vCPUs (Intel Xeon)."]}}